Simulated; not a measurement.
{"subject": "In₂O₃ with B on 1.56% of the In sites (4.8×10²⁰ cm⁻³)", "series": ["Dopants on 1.56% of the In sites of In₂O₃ (4.8×10²⁰ cm⁻³)", "B on In in In₂O₃"], "host": {"name": "In₂O₃", "space_group": "Ia-3", "conventional_vectors_ang": {"a": [0.0, 0.0, -10.157], "b": [0.0, 10.157, 0.0], "c": [10.157, 0.0, 0.0]}, "about": "Its lattice was relaxed beforehand in our DFT code, with r²SCAN.", "conduction_edge_at": "Γ", "valence_edge_at": "0.19 of the way from Γ to H"}, "cell": {"about": "One neutral dopant in a periodic cell with the undoped lattice, so the dopants form an ordered array, all of them substitutional, with no pairs, clusters or compensating defects. It doesn't show whether so much can be dissolved, or how much of it would be active in a real sample. In particular, one neutral dopant can't form a negative DX centre by taking another's electron.", "formula": "In63O96B", "nearest_dopants_apart_ang": 14.4, "vectors_ang": [[0.0, 10.157, 10.157], [10.157, 0.0, 10.157], [10.157, 10.157, 0.0]]}, "structure": {"method": "r²SCAN in VASP 6.6.1 (our patched build), on a k-mesh of 3×3×3, through Γ, with our own optimiser. PBEsol first relaxed 12 starts with no symmetry in a cell of 80 atoms: the dopant on each of the 2 distinct sites, and on the best one or two, with its neighbours moved out or in, with a bond broken in either of two ways, and shaken. r²SCAN then relaxed the lowest few there, each with the symmetry that it nearly had, and the best once more with no symmetry and a bond stretched. The lowest, and up to three others that might be lower at this concentration, were then relaxed in this cell. A form with less symmetry is taken only if it's lower by about 0.03 eV. In r²SCAN, a dopant whose valence differs from the replaced atom's began with a moment, and unless one is given lost it, or was lower without it. A hybrid's own relaxation, which wasn't run, might trap a carrier that this leaves free.", "site": "In 24d, beside 6 O", "point_group": "1", "keeps_the_site's_symmetry": false, "dopant's_move_ang": 1.03, "bonds_ang": ["O 1.394", "O 1.412", "O 1.417", "O 3.079", "O 3.106", "O 3.351"], "the_replaced_atom's_bonds_ang": ["O 2.135", "O 2.135", "O 2.205", "O 2.205", "O 2.228", "O 2.228"], "atoms_near_the_dopant_ang": ["B 0.000 0.000 0.000", "O 0.967 0.716 -0.705", "O -0.592 0.472 1.192", "O -0.616 -1.129 -0.594", "In -2.095 -0.422 -2.149", "O 2.151 -2.025 -0.870", "In -2.093 2.138 0.761", "O 2.207 1.147 1.861", "In 0.407 2.407 -2.041", "O -0.649 0.910 -3.094", "O -3.043 0.995 -0.776", "In 0.527 -2.588 -2.057", "O 1.714 -1.895 2.167", "In 0.545 1.746 2.941", "O -1.134 3.258 -0.752", "In -2.029 -0.471 2.950", "In -2.051 -2.972 0.132", "In 2.981 2.078 0.228", "In 3.027 -0.547 -2.024", "O -0.658 3.241 2.007", "O -3.021 -1.849 1.632", "O 1.657 3.550 -0.649", "O -3.414 -1.787 -1.121", "O -1.076 -1.864 -3.387", "O -3.409 0.903 2.005", "O 1.685 -1.366 -3.522"], "other_forms": [{"energy_over_it_eV": 0.16, "site": "In 8b, beside 6 O", "point_group": "3", "keeps_the_site's_symmetry": false, "dopant's_move_ang": 1.0, "bonds_ang": ["O 1.409", "O 1.409", "O 1.409", "O 3.027", "O 3.027", "O 3.027"]}], "notes": ["Another site or form lies close, and the other methods might prefer it."]}, "lattice_strain": {"method": "r²SCAN in VASP 6.6.1 (our patched build): the doped cell's stress, less the undoped cell's and corrected for the plane waves' cutoff and the forces left on its atoms, over the host's stiffness. This is the strain that would free the cell, to first order, averaged over the dopant's orientations. It includes the free carriers' own effect. The bands below are at the undoped lattice, and the gap's further change is the undoped host's under this strain, in r²SCAN.", "known_error": "Against measured lattices, for 17 dopants in Si, Ge, diamond, GaAs, GaSb and two oxides, the median error in the strain over the dopants' density was 0.25 Å³, or 9%, with every sign right, which passed our check. In those oxides, Nb's in SrTiO₃ was 1% too large, and Sn's in In₂O₃ 37% too small. It has no layered host.", "mean_linear_strain_percent": -0.085, "linear_strain_over_the_dopants'_density_ang3": -1.78, "gap's_further_change_eV": 0.014}, "bands": {"method": "Each method is a self-consistent run in VASP 6.6.1 (our patched build) on the structure above, with a Gaussian smearing of 0.08 eV and no spin–orbit coupling. Our own script unfolds its orbitals by projecting them on the host's Bloch states. A doped cell's band edge is where most of the weight of the host's edge state has gone, so the dopant's own states may lie in the gap beyond it. Where the dopant splits degenerate states, an edge or valley is the mean of those that fold onto one k-point of the cell. Changes are from the same cell with no dopant, and an edge's own shift is against the mean potential at the cores of the host's atoms beyond the dopant's neighbours. A share on an atom is that of the weight within all the atoms' spheres. Carriers count as free where over half of their orbital (or 35%, if that gives a whole number of them) lies on the host's few states nearest the edge, or nearly all on its nearest dozen, and the edge itself holds some. Two filled orbitals that share one such state evenly count as one. The plane waves reach 430 eV, with the PAW files B_GW, In_d_GW and O_GW. The array folds host states near the conduction edge onto each other, and the dopant's self-consistent potential mixes them. The scattering potential is the root-mean-square matrix element between those that first become nearly level, about 0.99 eV from the edge and 0.54 Å⁻¹ apart, times the cell's volume. Where a second band is nearly level at the same wavevector, the mean includes the element with it too, which may be zero by symmetry. In the Born approximation the rate of scattering between them goes as its square. It isn't a mobility, and says nothing of scattering between other states. It's left out where the dopant mixes them strongly with further levels. Levels are from the doped cell's valence edge, and their ranges are over the k-points that were run. The dopant's own are the states with over a quarter of their weight on it, within the energies that were looked at.", "known_error": "For 11 isovalent dopants in tetrahedral hosts and In₂O₃, HSE06's change of gap, with the lattice free, always had the measured sign, and a median error of 0.02 eV, or 18% (15 to 34% in the meta-GGAs). It missed our check on the differences between one host's dopants. In our tests on F in ZnO and Al in Si, a cutoff of 620 eV with finer grids moved the meta-GGAs' change of gap, Fermi level and mass by at most 1%. For Al in 54 atoms of Si, a finer k-mesh moved HSE06's by 3%, 1% and under 1%. The array's shape matters. For 147 dopants in two shapes of cell, scaled to one concentration, r²SCAN's change of gap differed by a median of 0.012 eV (28% of it), and for one in ten by over 0.04 eV, or more than its own size. ", "r²SCAN, a meta-GGA": {"k_mesh": "3×3×3, through Γ", "spin": "It was run without spin.", "outcome": "It gives no free carriers.", "undoped_gap_eV": 1.647, "gap_change_eV": 0.003, "conduction_edge": {"shift_eV": 0.014, "weight_kept_percent": 97, "on_the_dopant_percent": 0.2}, "valence_edge": {"shift_eV": 0.011, "weight_kept_percent": 82, "on_the_dopant_percent": 0.0, "split_between": [{"shift_eV": -0.043, "weight_percent": 67}, {"shift_eV": 0.117, "weight_percent": 20}]}, "gap_between_the_cell's_filled_and_empty_bands_at_the_k_points_run_eV": 1.29, "conduction_band_at_the_level_that_one_electron_for_each_dopant_would_reach": {"slope_over_the_undoped_band's": 0.99, "with_only_the_seven_nearest_put_down_to_the_array": 0.99, "with_the_array's_own_slowing": 0.98, "weight_kept_percent": 96, "on_the_dopant_percent": 0.1, "on_the_replaced_atom_when_undoped_percent": 0.9}, "scattering_potential_for_electrons_eV_ang3": 110.0, "impurity_bands_in_the_gap": [{"mean_eV": 0.22, "range_eV": [0.09, 0.36], "filled_percent": 100, "on_the_dopant_percent": 0, "on_its_neighbours_percent": 50, "can_hold_electrons": 8}], "energies_looked_at_eV": [-1.0, 5.1], "notes": ["The cell's own gap is narrower than that between these edges, since other states lie between them."]}, "TASK, a meta-GGA made for band gaps": {"k_mesh": "3×3×3, through Γ", "spin": "It was run without spin.", "outcome": "It gives no free carriers.", "undoped_gap_eV": 2.666, "gap_change_eV": -0.003, "conduction_edge": {"shift_eV": 0.01, "weight_kept_percent": 97, "on_the_dopant_percent": 0.2}, "valence_edge": {"shift_eV": 0.012, "weight_kept_percent": 86, "on_the_dopant_percent": 0.0, "split_between": [{"shift_eV": -0.049, "weight_percent": 69}, {"shift_eV": 0.148, "weight_percent": 16}]}, "gap_between_the_cell's_filled_and_empty_bands_at_the_k_points_run_eV": 2.274, "conduction_band_at_the_level_that_one_electron_for_each_dopant_would_reach": {"slope_over_the_undoped_band's": 0.99, "with_only_the_seven_nearest_put_down_to_the_array": 0.99, "with_the_array's_own_slowing": 0.98, "weight_kept_percent": 96, "on_the_dopant_percent": 0.1, "on_the_replaced_atom_when_undoped_percent": 0.9}, "scattering_potential_for_electrons_eV_ang3": 120.0, "impurity_bands_in_the_gap": [{"mean_eV": 0.21, "range_eV": [0.04, 0.39], "filled_percent": 100, "on_the_dopant_percent": 0, "on_its_neighbours_percent": 50, "can_hold_electrons": 10}], "energies_looked_at_eV": [-1.2, 6.2], "notes": ["The cell's own gap is narrower than that between these edges, since other states lie between them."]}, "LAK, a meta-GGA made for gaps and bonding": {"k_mesh": "3×3×3, through Γ", "spin": "It was run without spin.", "outcome": "It gives no free carriers.", "undoped_gap_eV": 1.917, "gap_change_eV": -0.008, "conduction_edge": {"shift_eV": 0.007, "weight_kept_percent": 97, "on_the_dopant_percent": 0.2}, "valence_edge": {"shift_eV": 0.014, "weight_kept_percent": 86, "on_the_dopant_percent": 0.0, "split_between": [{"shift_eV": -0.043, "weight_percent": 68}, {"shift_eV": 0.134, "weight_percent": 19}]}, "gap_between_the_cell's_filled_and_empty_bands_at_the_k_points_run_eV": 1.512, "conduction_band_at_the_level_that_one_electron_for_each_dopant_would_reach": {"slope_over_the_undoped_band's": 0.99, "with_only_the_seven_nearest_put_down_to_the_array": 0.99, "with_the_array's_own_slowing": 0.98, "weight_kept_percent": 96, "on_the_dopant_percent": 0.1, "on_the_replaced_atom_when_undoped_percent": 0.9}, "scattering_potential_for_electrons_eV_ang3": 110.0, "impurity_bands_in_the_gap": [{"mean_eV": 0.2, "range_eV": [0.04, 0.4], "filled_percent": 100, "on_the_dopant_percent": 0, "on_its_neighbours_percent": 50, "can_hold_electrons": 10}], "energies_looked_at_eV": [-1.2, 5.4], "notes": ["The cell's own gap is narrower than that between these edges, since other states lie between them."]}, "no_result": {"HSE06": "It wasn't run in this cell."}, "agreement": "The methods agree on the number of free carriers. At the undoped lattice the gap changes by no more than 0.01 eV in r²SCAN, TASK and LAK."}, "run_times": ["PBEsol relaxation of a doped cell in VASP, 13 runs (80 atoms): 291 to 2,142 s each on 8 vCPUs (AMD EPYC, Intel Xeon).", "r²SCAN relaxation of a doped cell in VASP, 10 runs (80 to 160 atoms): 2,631 to 31,957 s each on 32 vCPUs (AMD EPYC, Intel Xeon).", "r²SCAN bands of the doped cell in VASP (160 atoms): 13,466 s on 32 vCPUs (Intel Xeon).", "r²SCAN bands of the undoped cell in VASP (160 atoms): 5,321 s on 32 vCPUs (Intel Xeon).", "TASK bands of the doped cell in VASP (160 atoms): 16,569 s on 32 vCPUs (AMD EPYC).", "TASK bands of the undoped cell in VASP (160 atoms): 5,901 s on 32 vCPUs (AMD EPYC).", "LAK bands of the doped cell in VASP (160 atoms): 14,017 s on 32 vCPUs (AMD EPYC).", "LAK bands of the undoped cell in VASP (160 atoms): 6,269 s on 32 vCPUs (AMD EPYC).", "r²SCAN stress of the doped cell in VASP (160 atoms): 36,112 s on 32 vCPUs (AMD EPYC).", "r²SCAN stress of the undoped cell in VASP (160 atoms): 5,708 s on 32 vCPUs (Intel Xeon)."]}